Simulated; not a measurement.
{"formula": "Cs3CeEr3Se8", "space_group": "R-3m", "property": "band gap", "method": {"name": "HSE06, without phonons or spin–orbit coupling", "program": "our DFT code", "known_error": "In our three tests on gaps that end in an empty f level, HSE06 without spin–orbit coupling lay 0 to 1.1 eV above the measured optical gap."}, "notes": ["Real 4f levels can lie within the gap, and absorb light below it.", "Coordinates of k are in the reciprocal axes of the conventional cell.", "The remaining notes are on the crystal's structure and ground state.", "Er is calculated as trivalent, with its 4f electrons held in the core, so their moment and levels are left out. Its PAW file is pslibrary's, regenerated with an added f projector that was set by agreement with VASP.", "r²SCAN leaves the 4f electron of trivalent Ce at the Fermi level, which can make an insulator a metal. A partly filled 4f shell has several states in r²SCAN, and a calculation can end in one that is up to 0.1 eV per atom above the lowest."], "caution": "The crystal's structure or ground state is in some doubt; see the notes after the results.", "structure": {"cell": {"a": 8.275, "c": 25.262}, "sites": [["Cs", "9d", 0.5, 0, 0.5], ["Ce", "3a", 0, 0, 0], ["Er", "9e", 0.5, 0, 0], ["Se", "6c", 0, 0, 0.2722], ["Se", "18h", 0.1654, 0.8346, 0.6053]], "relaxed_in": "r²SCAN+rVV10", "starting_structure": "a calculated one from the Alexandria database"}, "values": {"band_gap_eV": 1.92, "gap_type": "indirect", "valence_top_at": "Γ", "conduction_bottom_at": "zone-boundary point k = (0, 0, 1.5)", "least_direct_gap_eV": 1.97, "least_direct_gap_at": "zone-boundary point k = (0, 0, 1.5)"}, "ground_state": {"method": "r²SCAN+rVV10", "program": "our DFT code", "energy_above_hull_meV_per_atom": 13, "band_gap_eV": 1.04, "magnetic_order_without_the_4f_moments_of_Er": "none"}, "notes_on_the_results": {"notes": ["The remaining notes are on the crystal's structure and ground state.", "Its Ce comes out tetravalent, with no moment, which is doubtful in a compound without N, O, F or Cl: in our tests Ce was trivalent in all 30 such compounds that had a gap and a measured structure, though most of their formulas ask for that. So the real crystal, if it exists, may have moments on Ce, and then a narrower gap or none, whatever the method's usual error."]}, "run_times": {"this_property": ["Our DFT code, HSE06 single point with band energies (15 atoms, 50 k-points, bands at 2 k-points): 9.3 min on 16 vCPUs (Intel Xeon)."]}}